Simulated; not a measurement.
{"formula": "C8H7FO3", "space_group": "C2", "property": "effective masses", "method": {"name": "r²SCAN+rVV10 without spin–orbit coupling or phonons, as the bare bands' conductivity masses, averaged over each edge's carriers at 300 K", "program": "The DFT code and BoltzTraP2 26.3.1"}, "notes": ["A carrier's mass is the harmonic mean over directions.", "The distance to the next band is the least at one k-point, among the states within 0.1 eV of the edge.", "Values are capped at 50 mₑ. A heavier mass is only rough, and the interpolation's noise can make it far too light.", "Coordinates of k are in the reciprocal axes of the conventional cell.", "The remaining notes are on the crystal's structure and ground state.", "In a crystal of molecules, the gap in r²SCAN+rVV10 was typically 35 to 45% narrower than by G₀W₀ in our tests."], "caution": "Some of these results are doubtful; see the notes after them.", "structure": {"cell": {"a": 8.313, "b": 5.781, "c": 15.466, "beta": 104.82}, "sites": [["C", "4c", -0.0012, 0.0019, 0.28], ["C", "4c", 0.0428, 0.0106, 0.3729], ["C", "4c", 0.0724, 0.9864, 0.132], ["C", "4c", 0.1203, 1, 0.2327], ["C", "4c", 0.1221, 0.7566, 0.0986], ["C", "4c", 0.1657, 0.5155, 0.6285], ["C", "4c", 0.2099, 0.0165, 0.4162], ["C", "4c", 0.212, 0.5076, 0.7212], ["H", "4c", 0.0504, 0.0134, 0.5894], ["H", "4c", 0.0636, 0.997, 0.8923], ["H", "4c", 0.0363, 0.5205, 0.5915], ["H", "4c", 0.0964, 0.4268, 0.1092], ["H", "4c", 0.1318, 0.9957, 0.7555], ["H", "4c", 0.117, 0.5091, 0.7579], ["H", "4c", 0.1984, 0.1114, 0.0488], ["O", "4c", 0.0628, 0.5778, 0.1323], ["O", "4c", 0.1473, 0.1688, 0.0949], ["O", "4c", 0.2072, 0.7483, 0.045], ["F", "4c", 0.2456, 0.5238, 0.4932]], "relaxed_in": "r²SCAN+rVV10", "starting_structure": "a measured one from the Crystallography Open Database"}, "values": {"electron_mass_mₑ": 1.2, "electron_masses_by_direction_mₑ": {"along a": 0.7, "along b": 1.0, "normal to the ab plane": "over 50"}, "electron_density_of_states_mass_mₑ": 1.7, "effective_density_of_conduction_states_at_300_K_per_cm3": 5.4e+19, "conduction_bottom_at": "Γ", "distance_to_the_next_conduction_band_eV": 0.23, "hole_mass_mₑ": 3.2, "hole_masses_by_direction_mₑ": {"along a": 1.6, "along b": 3.2, "normal to the ab plane": "over 50"}, "hole_density_of_states_mass_mₑ": 5.4, "effective_density_of_valence_states_at_300_K_per_cm3": 3.2e+20, "valence_top_at": "Γ", "distance_to_the_next_valence_band_eV": 0.01}, "ground_state": {"method": "r²SCAN+rVV10", "program": "dft", "energy_above_hull_meV_per_atom": 234, "magnetic_order": "none"}, "notes_on_the_results": {"notes": ["Electrons, whose edge lies at Γ: 0.70 mₑ along a, 1.01 along b and 310 normal to the ab plane, with a harmonic mean of 1.24. Their density-of-states mass, with all bands and valleys, is 1.68 mₑ. At the edge's own wavevector, the next band lies 0.25 eV higher. Among the states within 0.1 eV of the edge, that vertical distance falls to about 0.23 eV.", "Holes, whose edge lies at Γ: 1.62 mₑ along a, 3.24 along b and 180 normal to the ab plane, with a harmonic mean of 3.23. Their density-of-states mass, with all bands and valleys, is 5.45 mₑ. At the edge's own wavevector, the next band lies 0.24 eV lower. Among the states within 0.1 eV of the edge, that vertical distance falls to about 0.01 eV.", "HSE06 puts the valence top at zone-boundary point k = (1, 0, −0.5), so the holes' masses may differ from these."], "on_the_method": {"known_error": "We have no test on crystals of molecules or on bands as narrow as its holes', whose masses depend strongly on the functional, and whose real carriers often hop as small polarons."}}, "run_times": {"this_property": ["r²SCAN+rVV10 single point with band energies, 5 runs (38 atoms, 24 k-points): from 9 s (bands at 44 k-points) to 1.7 min (bands at 320 k-points) on 16 vCPUs, summing to 3.4 min.", "BoltzTraP2, band interpolation and Boltzmann transport (38 atoms, 6 bands, 557 irreducible k-points): 5 s on 4 vCPUs (AMD EPYC).", "Together these used 54 vCPU-minutes."]}}